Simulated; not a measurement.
{"formula": "Ba3ScTe5", "space_group": "P6_3/mcm", "property": "surface energy and work function", "of": {"face": "(0 0 0 1)", "terminations": ["Ba3Te3, with ScTe2 at 1.73 Å beneath it as cut", "ScTe2, with Ba3Te3 at 1.73 Å beneath it as cut"]}, "method": {"name": "r²SCAN+rVV10 on a slab", "program": "dft", "known_error": "In our r²SCAN tests, work functions were 0.2 eV too low on average and up to 0.7 (37 faces of 16 crystals), and five elements' mean surface energies within 21% of measurement; compounds' are untested."}, "notes": ["The surface stress is rough: in our test on one face of a metal, it went from 0.8 to 1.9 N/m with the mesh and the thickness.", "The cut breaks 13.5 Ba–Te (3.58 to 3.79 Å), 3.4 Sc–Te (2.96 Å), 2.2 Te–Te (3.46 Å) and 1.1 Sc–Sc (3.46 Å) bonds per nm², for the two new faces together.", "The slab's two sides differ, so its energy and stress are their means, and any pair of numbers is in the order of the terminations.", "The slab is bare and stoichiometric. A learned potential (PET-OMat) chose its cut and starting positions, from which r²SCAN+rVV10 relaxed it, with its middle held. A reconstruction may have been missed, and no other thickness was tried.", "The values leave out spin–orbit coupling."], "caution": "Some of these results are doubtful; see the notes after them.", "structure": {"cell": {"a": 10.137, "c": 6.92}, "sites": [["Ba", "6g", 0.388, 0, 0.25], ["Sc", "2b", 0, 0, 0], ["Te", "4d", "1/3", "2/3", 0], ["Te", "6g", 0.7637, 0, 0.25]], "relaxed_in": "r²SCAN+rVV10", "starting_structure": "a calculated one from the Open Quantum Materials Database", "slab": {"atoms": 36, "thickness_A": 13.8, "surface_cell": {"a": 10.14, "b": 10.14, "gamma": 120.0}}}, "values": {"mean_surface_energy_J_per_m2": 0.66, "work_function_eV": null, "mean_tensile_surface_stress_averaged_over_directions_N_per_m": 0.0, "outer_atoms_move_out_from_slab_middle_A": [{"Ba": -0.18, "Te": -0.02}, {"Sc": -0.3, "Te": -0.31}]}, "ground_state": {"method": "r²SCAN+rVV10", "program": "dft", "energy_above_hull_meV_per_atom": 0, "magnetic_order": "none"}, "notes_on_the_results": {"notes": ["The crystal has next to no gap, but the slab has one of 0.45 eV, and its Fermi level is taken at the middle of that. So its levels are unreliable, and aren't given as values.", "Another cut of this face gives 0.64 J/m²."]}, "run_times": {"this_property": ["The learned potential PET-OMat, first guess at the structure, which DFT may not use (18 atoms): 15 s on 4 vCPUs (AMD EPYC).", "The learned potential PET-OMat, screening and relaxations of candidate slabs, 3 runs (at most 112 atoms): from 45 s (1 face) to 3.5 min (12 faces) on 16 vCPUs (Intel Xeon), summing to 5.3 min.", "r²SCAN+rVV10 relaxation in a fixed cell, 5 runs (cell with vacuum): from 39 s (36 atoms, 16 k-points, 5 steps) to 4.0 min (72 atoms, 8 k-points, 6 steps) on 16 vCPUs (AMD EPYC), summing to 9.4 min.", "r²SCAN+rVV10 single point, 10 runs: from 19 s (18 atoms, 360 k-points) to 3.1 min (72 atoms, 18 k-points, cell with vacuum) on 16 vCPUs (AMD EPYC), summing to 13 min.", "r²SCAN+rVV10 single point with band energies, 4 runs (cell with vacuum): from 52 s (36 atoms, 36 k-points, bands at 6 k-points) to 5.2 min (72 atoms, 18 k-points, bands at 9 k-points) on 16 vCPUs (AMD EPYC), summing to 12 min.", "Together these used 11 vCPU-hours.", "These runs were for 5 cuts of its faces together."]}}